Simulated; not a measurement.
{"formula": "MnGaAlSe4", "space_group": "I-4", "property": "phonon spectrum", "method": {"name": "harmonic phonons by finite displacements in r²SCAN+rVV10", "program": "The DFT code for the forces and phonopy 4.13 for the interpolation, with our own scripts for the force constants and sums", "known_error": "In our tests of r²SCAN on magnetic insulators, mostly with a U, the highest optical frequency at Γ, without any longitudinal shift, was typically 1% from the measured one and at worst 35% (17 crystals), and the entropy, which lacks the spins' part, up to 22% too low (4)."}, "notes": ["The force constants are from frozen waves at 8 distinct wavevectors, on a superlattice that is at least 11 Å across.", "Its magnetic state has less symmetry than its space group, as has any distortion that comes with it, which can split modes, and where it makes two kinds of one named point, the softer is listed.", "The LO–TO splitting is from Born charges and ε∞ found by perturbation theory with PBEsol+U, on the crystal as relaxed in PBEsol+U, with a U of 3.9 eV on Mn, so the longitudinal modes and the highest frequency are less sure than the rest.", "The optical frequencies at Γ are without the shift of the longitudinal modes.", "The sums over the modes are given whether or not the crystal survives to each temperature, and leave out anharmonicity, thermal expansion and the spins' part.", "An instability between the calculated wavevectors could be missed, as could a weak one to a uniform strain.", "The Debye temperature is that of a Debye spectrum with the same mean frequency, and can lie far from the usual one, which rests on the sound waves.", "The dispersion's lines are in the reciprocal axes of the conventional cell, and run from Γ up to the wave that doubles the primitive cell. A point with * is interpolated, which is least sure for the lowest branches, and can make a real mode imaginary. At ζ = 0 the longitudinal modes have their shift for that direction. The moments make some equivalent directions unlike. Each line is only one of those, and its indices don't say which.", "Wavevectors q are in the reciprocal axes of the conventional cell.", "The remaining notes are on the crystal's structure and ground state.", "Without a U, the gap in r²SCAN+rVV10 of a compound with moments on an open d shell can be several times too narrow.", "r²SCAN+rVV10 can choose the wrong magnetic order, or give one to a crystal that really has none."], "structure": {"cell": {"a": 5.662, "c": 10.784}, "sites": [["Mn", "2a", 0, 0, 0], ["Ga", "2c", 0, 0.5, 0.25], ["Al", "2b", 0, 0, 0.5], ["Se", "8g", 0.2323, 0.2468, 0.6332]], "relaxed_in": "r²SCAN+rVV10", "starting_structure": "a calculated one from the Open Quantum Materials Database"}, "values": {"has_imaginary_modes": false, "highest_frequency_cm-1": 383, "optical_frequencies_at_gamma_cm-1": [76, 77, 102, 114, 114, 118, 134, 182, 207, 217, 217, 224, 231, 246, 246, 346, 346, 364], "highest_longitudinal_frequency_at_gamma_cm-1": 383, "frequencies_at_zone_boundary_cm-1": {"q = (1/2, 0, 1/2)": [45, 59, 70, 76, 82, 95, 102, 112, 121, 145, 163, 194, 215, 223, 227, 233, 252, 259, 352, 358, 370], "q = (1/2, 1/2, 0)": [47, 58, 59, 64, 74, 76, 99, 107, 122, 163, 186, 190, 218, 221, 229, 230, 249, 258, 350, 362, 371], "q = (0, 0, 1)": [61, 61, 72, 72, 77, 94, 94, 99, 101, 132, 179, 203, 217, 217, 231, 247, 250, 250, 357, 357, 382]}, "dispersion_cm-1": {"(ζ, 0, 0)": {"ζ = 0": [0, 0, 0, 77, 77, 102, 114, 114, 118, 134, 182, 207, 217, 224, 224, 231, 246, 258, 346, 364, 368], "ζ = 1/4*": [33, 39, 49, 71, 83, 93, 110, 113, 119, 134, 177, 201, 217, 223, 228, 229, 249, 259, 349, 362, 368], "ζ = 1/2*": [50, 58, 67, 73, 82, 96, 106, 110, 117, 143, 166, 191, 216, 223, 228, 234, 252, 259, 353, 361, 367], "ζ = 3/4*": [57, 64, 70, 76, 81, 93, 96, 102, 109, 142, 176, 189, 217, 224, 229, 240, 251, 255, 356, 362, 373], "ζ = 1": [61, 61, 72, 72, 77, 94, 94, 99, 101, 132, 179, 203, 217, 217, 231, 247, 250, 250, 357, 357, 382]}, "(ζ, ζ, 0)": {"ζ = 0": [0, 0, 0, 77, 77, 102, 114, 114, 118, 134, 182, 207, 217, 224, 224, 231, 246, 258, 346, 364, 368], "ζ = 1/8*": [22, 29, 38, 76, 78, 96, 111, 113, 120, 135, 180, 204, 218, 223, 224, 231, 247, 259, 348, 363, 367], "ζ = 1/4*": [40, 54, 62, 72, 73, 88, 104, 109, 121, 140, 180, 198, 218, 224, 225, 230, 249, 259, 352, 362, 366], "ζ = 3/8*": [48, 61, 64, 66, 75, 81, 93, 111, 120, 153, 185, 192, 218, 223, 228, 229, 250, 258, 352, 362, 368], "ζ = 1/2": [47, 58, 59, 64, 74, 76, 99, 107, 122, 163, 186, 190, 218, 221, 229, 230, 249, 258, 350, 362, 371]}, "(0, 0, ζ)": {"ζ = 0": [0, 0, 0, 76, 77, 102, 114, 114, 123, 134, 182, 207, 217, 217, 231, 245, 246, 246, 346, 346, 383], "ζ = 1/4*": [20, 20, 31, 76, 77, 99, 111, 111, 119, 136, 183, 203, 217, 217, 233, 245, 247, 247, 348, 348, 383], "ζ = 1/2*": [39, 39, 58, 76, 76, 93, 104, 104, 112, 137, 185, 199, 217, 217, 235, 245, 248, 248, 352, 352, 383], "ζ = 3/4*": [54, 54, 74, 74, 75, 92, 97, 97, 106, 135, 181, 201, 217, 217, 232, 246, 250, 250, 356, 356, 383], "ζ = 1": [61, 61, 72, 72, 77, 94, 94, 99, 101, 132, 179, 203, 217, 217, 231, 247, 250, 250, 357, 357, 382]}}, "density_of_states": {"bin_width_cm-1": 20, "percent_of_modes": [0, 1, 8, 13, 9, 10, 3, 3, 4, 5, 5, 14, 10, 0, 0, 0, 0, 8, 6, 0]}, "mean_frequency_cm-1": 178, "mean_frequency_by_element_cm-1": {"Mn": 164, "Ga": 176, "Al": 313, "Se": 148}, "debye_temperature_of_the_mean_frequency_K": 342, "widest_gap_cm-1": 87, "branch_groups": [{"branches": 12, "range_cm-1": [0, 207], "kinetic_energy_percent": {"Se": 73, "Mn": 12, "Ga": 11}}, {"branches": 6, "range_cm-1": [215, 259], "kinetic_energy_percent": {"Se": 46, "Ga": 27, "Mn": 27}}, {"branches": 3, "range_cm-1": [346, 383], "kinetic_energy_percent": {"Al": 82, "Se": 17}}], "zero_point_energy_meV_per_atom": 33.1, "vibrational_free_energy_meV_per_atom": {"50 K": 32, "100 K": 28, "200 K": 8, "298 K": -23, "600 K": -159, "1000 K": -399}, "vibrational_entropy_J_per_K_mol_atoms": {"50 K": 4.6, "100 K": 12.6, "200 K": 25.4, "298 K": 34.3, "600 K": 51.0, "1000 K": 63.6}, "isochoric_heat_capacity_J_per_K_mol_atoms": {"50 K": 8.0, "100 K": 15.2, "200 K": 21.2, "298 K": 23.1, "600 K": 24.5, "1000 K": 24.8}, "isochoric_specific_heat_at_298_K_J_per_g_K": 0.346, "mean_on_site_force_constant_N_per_m": {"Mn": 105, "Ga": 157, "Al": 172, "Se": 132}, "rms_displacement_along_one_axis_at_298_K_Å": {"Mn": 0.118, "Ga": 0.108, "Al": 0.102, "Se": 0.106}, "rms_displacement_along_one_axis_at_0_K_Å": {"Mn": 0.051, "Ga": 0.045, "Al": 0.052, "Se": 0.045}, "rms_displacement_by_axis_at_298_K_Å": {"Mn": {"c": 0.126, "perpendicular to c": 0.113}, "Ga": {"c": 0.099, "perpendicular to c": 0.112}, "Al": {"c": 0.102, "perpendicular to c": 0.102}, "Se": {"c": 0.107, "perpendicular to c": 0.106}}}, "ground_state": {"method": "r²SCAN+rVV10", "program": "dft", "energy_above_hull_meV_per_atom": 1, "magnetic_order": "antiferromagnetic"}, "notes_on_the_results": {"notes": ["The zone's boundary is listed only where a wave doubles the cell. The softest mode there has 62% of its kinetic energy on Se, 19% on Ga and 14% on Mn.", "The forces are those of its calculated antiferromagnetic order at 0 K."]}, "run_times": {"this_property": ["r²SCAN+rVV10 single point, 190 runs (spin-polarised): from 23 s (14 atoms, 96 k-points) to 1.8 min (28 atoms, 48 k-points) on 16 vCPUs (AMD EPYC), summing to 3.4 h.", "PBEsol+U single point (14 atoms, 32 k-points, spin-polarised): 26 s on 4 vCPUs (AMD EPYC).", "PBEsol+U single point (14 atoms, 126 k-points, spin-polarised): 30 s on 16 vCPUs (AMD EPYC).", "PBEsol+U relaxation (14 atoms, 32 k-points, spin-polarised, 5 steps): 26 s on 16 vCPUs (AMD EPYC).", "PBEsol+U single point with band energies, 2 runs (14 atoms, 126 k-points, spin-polarised): 26 s (bands at 15 k-points) and 52 s (bands at 115 k-points) on 16 vCPUs (AMD EPYC).", "PBEsol+U DFPT permittivity and Born charges with their ground state (14 atoms, 60 k-points, further k-points of its own for the field's response, spin-polarised): 2.5 min on 16 vCPUs (AMD EPYC).", "phonopy, phonon spectrum and thermal properties from given force constants (7 atoms): 3 s on 4 vCPUs (AMD EPYC).", "phonopy, phonon density of states from given force constants (7 atoms): 2 s on 4 vCPUs (AMD EPYC).", "phonopy, phonon dispersion from given force constants (7 atoms): 2 s on 4 vCPUs (AMD EPYC).", "Together these used 56 vCPU-hours."]}}